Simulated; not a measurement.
{"formula": "KNbO3", "space_group": "Pm-3m", "property": "the elastic constants, and the bulk, shear and Young's moduli", "method": {"name": "small strains, starting from the crystal as relaxed in PBEsol", "program": "our DFT code", "run_in": "PBEsol", "as_run": ["Our DFT code strained the relaxed crystal, in PBEsol."], "in_general": "The cell is strained slightly along each independent direction, its atoms are relaxed, and the elastic constants are read from the stresses, in the ground state's own method and magnetic order. The moduli are Hill's means for a dense polycrystal at 0 K. They say how a perfect crystal gives at first, and nothing of when it yields or breaks. Our DFT code, VASP or ABINIT gives the forces and stresses, and our own scripts fit the constants to them. Outside our DFT code they also relax the atoms, and they correct VASP's stress for its cutoff."}, "notes": ["Our DFT code strained the relaxed crystal, in PBEsol."], "structure": {"cell": {"a": 3.987}, "sites": [["K", "1a", 0, 0, 0], ["Nb", "1b", 0.5, 0.5, 0.5], ["O", "3c", 0, 0.5, 0.5]], "relaxed_in": "PBEsol", "starting_structure": "a calculated one from the Materials Project"}, "values": {"bulk_modulus_in_GPa": 191, "shear_modulus_in_GPa": 120, "Young's_modulus_in_GPa": 297}, "notes_on_the_results": {"notes": ["Elastic constants in GPa (atoms relaxed under strains of about 1%): C₁₁ = 418, C₁₂ = 76.6, C₄₄ = 94.2.", "A polycrystal, by Hill's mean: bulk modulus 191 GPa, shear modulus 120 GPa, Young's modulus 297 GPa, Poisson's ratio 0.24."]}, "run_times": {"this_calculation": ["Our DFT code, PBEsol relaxation in a fixed cell for the elastic constants, 2 runs (5 atoms, 250 k-points, 1 step): 3 s each on 4 vCPUs (Intel Xeon)."]}}